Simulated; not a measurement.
{"formula": "Ba5PdAg2", "space_group": "C2/c", "property": "electric field gradients and quadrupole couplings", "method": {"name": "r²SCAN", "program": "our DFT code", "known_error": "In our tests on 74 crystals, 83 quadrupole couplings of various elements lay typically 10% from the measured ones, and within 25% four times in five, though small ones can be far off."}, "notes": ["The gradients are for atoms at rest. Vzz is the tensor's principal value of largest size. A coupling is the size of eQVzz/h, for the isotope's tabulated quadrupole moment Q (Stone, IAEA, INDC(NDS)-0833, 2021). A site's number counts its element's sites in the structure's order.", "The gradient at Pd is what is left of large parts that cancel. In our repeats of gradients over 0.3 × 10²¹ V/m² that passed our other checks, our DFT code's and VASP's sizes differed by over a quarter at 3 of 36 sites of Pd and 12 of 55 of Pt."], "caution": "Some of these results are doubtful; see the notes after them.", "values": {"sites": {"Ba1": {"Vzz_1e21_V_per_m2": -5.29, "asymmetry": 0.79, "Vzz_axis": "at 37° to its shortest bond (to Ag)", "isotope": "137Ba", "quadrupole_coupling_size_MHz": 30.2, "highest_NQR_line_MHz": 16.6}, "Ba2": {"Vzz_1e21_V_per_m2": 3.97, "asymmetry": 0.78, "Vzz_axis": "at 87° to its shortest bond (to Pd)", "isotope": "137Ba", "quadrupole_coupling_size_MHz": 22.7, "highest_NQR_line_MHz": 12.4}, "Ba3": {"Vzz_1e21_V_per_m2": -6.44, "asymmetry": 0.39, "Vzz_axis": "towards a neighbouring Pd", "isotope": "137Ba", "quadrupole_coupling_size_MHz": 36.7, "highest_NQR_line_MHz": 18.8}, "Pd": {"Vzz_1e21_V_per_m2": 1.57, "asymmetry": 0.92, "isotope": "105Pd", "quadrupole_coupling_size_MHz": 25.0, "highest_NQR_line_MHz": 6.7}, "Ag": {"Vzz_1e21_V_per_m2": 3.83, "asymmetry": 0.98}}}, "structure": {"cell": {"a": 19.728, "b": 7.937, "c": 8.803, "beta": 97.55}, "sites": [["Ba", "4e", 0, 0.0742, 0.25], ["Ba", "8f", 0.0979, 0.39, 0.9209], ["Ba", "8f", 0.2134, 0.0728, 0.305], ["Pd", "4c", 0.25, 0.25, 0], ["Ag", "8f", 0.1008, 0.2047, 0.571]], "relaxed_in": "r²SCAN", "starting_structure": "a calculated one from the Alexandria database"}, "ground_state": {"method": "r²SCAN", "program": "our DFT code", "energy_above_hull_meV_per_atom": 30, "magnetic_order": "none"}, "notes_on_the_results": {"notes": ["At Pd and Ag, a coarser mesh of k-points may change the gradient by up to a quarter, or by 0.04 × 10²¹ V/m² where it is small.", "Where the asymmetry is near 1, Vzz's sign and axis say little."]}, "run_times": {"this_property": ["Our DFT code, r²SCAN single point with electric field gradients, 2 runs (16 atoms): 29 s (162 k-points) and 61 s (288 k-points) on 16 vCPUs."]}}